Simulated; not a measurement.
{"material": "Pb(111) on B-ended AlB₂(0001) (aluminium diboride structure)", "family": "metal films on borides", "design": {"metal": "Pb(111)", "substrate": "AlB2(0001):B"}, "interface": "Pb(111) on B-ended AlB₂(0001) (aluminium diboride structure)", "metal_structure": "fcc", "model": "A clean film on a clean face, at 0 K. It is strained to a common cell with at least six of its atoms to a layer, and never to a smaller one or a multiple of that, even where the two lattices match, so it usually meets the face at many different sites. The work of adhesion is the work to part them, or twice the metal's surface energy if that is less. The contact angle follows from it by the Young–Dupré equation.", "method": "r²SCAN+rVV10 with PAW at 450 eV, in the DFT code. The learned potential PET-MAD searched for the face's reconstruction and the film's placing, and DFT relaxed the lowest that it found, with the ceramic's lower half held and the film's outer layers rigid. There is no dipole correction. Each material's crystal and surface energy, and an insulator's band edges, were calculated once beforehand, and aren't among this design's timed runs.", "check_against_measurements": {"summary": "The work of adhesion was compared with published wetting, mostly read at second hand (Samsonov 1973, Passerone 2006 and 2007, and others). Nearly all is of liquid drops, whose works were divided by 0.78, the median ratio of the liquids' measured tensions to the calculated surface energies. On 18 pairs, changes were 1.21 J/m² off, against 1.36 for predicting none. All 18 were calculated to wet fully, though 13 were measured at over 90°, perhaps on oxidised faces. Each value is then twice the metal's surface energy, whatever the substrate. With one disputed pair, Cu on TiB₂, the method is no better than predicting no change. The height is unchecked. Those pairs are all on TiB₂, ZrB₂ and HfB₂, so the other borides are unchecked, as are films of Sb, Bi and compounds.", "properties": {"work of adhesion": {"bar": "missed, with an error in a change of 1.21 J/m² where at most 0.45 was allowed, and 55% of signs right where 80% were needed", "least_change_taken_as_resolved": "1.3 J/m²"}}}, "known_limit": "The work to part is the strained film's, while the metal's surface energy is the unstrained one. The contact angle, the cap on the work of adhesion and any interface energy therefore mix the two, and may be biased where the strain changes the film's area by over 5%, as it does in this cell. The size of that bias wasn't calculated.", "warnings": ["This face's ending names its highest atoms, or an ionic crystal's highest cation, which needn't make up its whole outer plane."], "work_of_adhesion_J_per_m2": 0.93, "work_to_part_J_per_m2": 1.44, "work_to_part_before_sides_relax_J_per_m2": 1.61, "work_to_part_by_PET_MAD_J_per_m2": 1.05, "given_back_as_sides_relax_J_per_m2": {"film": 0.16, "ceramic": 0.02}, "contact_angle_degrees": 0, "metal_surface_energy_J_per_m2": 0.47, "ceramic_surface_energy_mean_of_both_faces_J_per_m2": 1.58, "first_layer_above_highest_ceramic_atom_angstrom": 2.54, "first_layer_to_nearest_ceramic_atom": {"Pb–B": {"least_angstrom": 2.66, "mean_angstrom": 2.69, "film_atoms": 7, "film_atoms_near_the_least": 7, "near_means_within_angstrom": 0.35}, "Pb–Al": {"least_angstrom": 3.7, "mean_angstrom": 4.16, "film_atoms": 7, "film_atoms_near_the_least": 1, "near_means_within_angstrom": 0.35}}, "in_the_top_angstrom_of_a_cell_of_the_bare_face": "2 B", "area_angstrom2": 69.8, "film_principal_strains": [-0.031, -0.031], "angle_as_laid_between_film_shortest_in_plane_bond_and_face_shortest_repeat_degrees": 19.1, "k_mesh": [3, 3, 1], "crystals": ["AlB₂ is indexed in P6/mmm, with a = 2.994 Å, c = 3.259 Å, as DFT relaxed it. It started from the Materials Project's entry mp-944, which PET-MAD relaxed first."], "structure_relaxed_by_PET_MAD": {"cell_angstrom": [[8.981, 0.0, 0.0], [4.49, 7.777, 0.0], [0.0, 0.0, 30.787]], "elements": ["B", "B", "B", "B", "B", "B", "B", "B", "B", "B", "B", "B", "B", "B", "B", "B", "B", "B", "Al", "Al", "Al", "Al", "Al", "Al", "Al", "Al", "Al", "B", "B", "B", "B", "B", "B", "B", "B", "B", "B", "B", "B", "B", "B", "B", "B", "B", "B", "Al", "Al", "Al", "Al", "Al", "Al", "Al", "Al", "Al", "B", "B", "B", "B", "B", "B", "B", "B", "B", "B", "B", "B", "B", "B", "B", "B", "B", "B", "Al", "Al", "Al", "Al", "Al", "Al", "Al", "Al", "Al", "Pb", "Pb", "Pb", "Pb", "Pb", "Pb", "Pb", "Pb", "Pb", "Pb", "Pb", "Pb", "Pb", "Pb", "Pb", "Pb", "Pb", "Pb", "Pb", "Pb", "Pb", "Pb", "Pb", "Pb", "Pb", "Pb", "Pb", "Pb"], "positions_angstrom": [[5.992, 6.912, 13.727], [2.998, 1.721, 13.718], [4.496, 4.314, 13.733], [8.98, 6.908, 13.723], [5.99, 1.725, 13.718], [7.488, 4.314, 13.716], [11.978, 6.912, 13.734], [8.983, 1.721, 13.719], [10.478, 4.314, 13.734], [4.494, 6.042, 13.717], [1.505, 0.858, 13.722], [2.995, 3.451, 13.719], [7.485, 6.047, 13.727], [4.493, 0.856, 13.719], [5.988, 3.452, 13.734], [10.483, 6.044, 13.716], [7.488, 0.855, 13.733], [8.988, 3.452, 13.732], [0.005, -0.012, 12.21], [1.491, 2.583, 12.208], [2.995, 5.182, 12.213], [2.995, -0.002, 12.181], [4.483, 2.594, 12.21], [5.997, 5.182, 12.212], [5.987, 0.006, 12.212], [7.486, 2.589, 12.213], [8.988, 5.188, 12.213], [5.99, 6.909, 10.518], [2.999, 1.726, 10.517], [4.494, 4.318, 10.522], [8.986, 6.907, 10.519], [5.993, 1.725, 10.518], [7.488, 4.316, 10.517], [11.978, 6.909, 10.522], [8.984, 1.726, 10.517], [10.483, 4.317, 10.522], [4.494, 6.045, 10.517], [1.501, 0.862, 10.517], [3.0, 3.453, 10.517], [7.488, 6.043, 10.519], [4.498, 0.86, 10.518], [5.993, 3.452, 10.522], [10.483, 6.044, 10.517], [7.489, 0.861, 10.521], [8.985, 3.452, 10.521], [0.0, 0.0, 8.888], [1.497, 2.592, 8.888], [2.994, 5.185, 8.888], [2.994, 0.0, 8.888], [4.49, 2.592, 8.888], [5.987, 5.185, 8.888], [5.987, 0.0, 8.888], [7.484, 2.592, 8.888], [8.981, 5.185, 8.888], [5.989, 6.913, 7.261], [2.995, 1.728, 7.261], [4.492, 4.321, 7.261], [8.982, 6.913, 7.261], [5.989, 1.728, 7.261], [7.486, 4.321, 7.261], [11.976, 6.913, 7.261], [8.982, 1.728, 7.261], [10.479, 4.321, 7.261], [4.492, 6.05, 7.26], [1.499, 0.865, 7.26], [2.996, 3.457, 7.26], [7.486, 6.05, 7.26], [4.492, 0.865, 7.26], [5.989, 3.457, 7.26], [10.479, 6.05, 7.26], [7.486, 0.865, 7.26], [8.983, 3.457, 7.26], [4.5, 7.772, 5.5], [1.507, 2.587, 5.5], [3.004, 5.18, 5.5], [7.494, 7.772, 5.5], [4.5, 2.587, 5.5], [5.997, 5.18, 5.5], [10.487, 7.772, 5.5], [7.494, 2.587, 5.5], [8.991, 5.18, 5.5], [17.145, 11.182, 16.215], [13.911, 10.035, 16.211], [19.74, 8.962, 16.22], [16.524, 7.829, 15.909], [17.801, 14.452, 16.209], [23.606, 13.381, 16.218], [20.398, 12.24, 16.215], [19.101, 10.794, 19.446], [15.896, 9.678, 19.408], [12.685, 8.57, 19.451], [18.455, 7.458, 19.409], [19.743, 14.128, 19.408], [16.535, 13.015, 19.455], [22.31, 11.902, 19.452], [21.014, 10.44, 22.427], [17.807, 9.33, 22.427], [14.6, 8.218, 22.427], [11.392, 7.107, 22.427], [21.656, 13.774, 22.427], [18.448, 12.663, 22.427], [15.241, 11.552, 22.427], [17.165, 11.181, 25.287], [13.958, 10.07, 25.287], [19.731, 8.959, 25.287], [16.524, 7.848, 25.287], [17.807, 14.514, 25.287], [23.58, 13.403, 25.287], [20.373, 12.292, 25.287]]}, "structure_relaxed_by_DFT": {"cell_angstrom": [[8.981, 0.0, 0.0], [4.49, 7.777, 0.0], [0.0, 0.0, 30.787]], "elements": ["B", "B", "B", "B", "B", "B", "B", "B", "B", "B", "B", "B", "B", "B", "B", "B", "B", "B", "Al", "Al", "Al", "Al", "Al", "Al", "Al", "Al", "Al", "B", "B", "B", "B", "B", "B", "B", "B", "B", "B", "B", "B", "B", "B", "B", "B", "B", "B", "Al", "Al", "Al", "Al", "Al", "Al", "Al", "Al", "Al", "B", "B", "B", "B", "B", "B", "B", "B", "B", "B", "B", "B", "B", "B", "B", "B", "B", "B", "Al", "Al", "Al", "Al", "Al", "Al", "Al", "Al", "Al", "Pb", "Pb", "Pb", "Pb", "Pb", "Pb", "Pb", "Pb", "Pb", "Pb", "Pb", "Pb", "Pb", "Pb", "Pb", "Pb", "Pb", "Pb", "Pb", "Pb", "Pb", "Pb", "Pb", "Pb", "Pb", "Pb", "Pb", "Pb"], "positions_angstrom": [[5.992, 6.916, 13.673], [2.997, 1.724, 13.671], [4.493, 4.318, 13.701], [8.979, 6.914, 13.674], [5.989, 1.725, 13.703], [7.483, 4.323, 13.702], [11.977, 6.915, 13.699], [8.986, 1.727, 13.702], [10.477, 4.32, 13.7], [4.495, 6.051, 13.696], [1.504, 0.863, 13.674], [2.996, 3.454, 13.697], [7.485, 6.054, 13.676], [4.49, 0.861, 13.673], [5.986, 3.457, 13.7], [10.477, 6.048, 13.699], [7.486, 0.861, 13.702], [8.985, 3.456, 13.702], [-0.008, -0.007, 12.235], [1.488, 2.598, 12.235], [2.994, 5.184, 12.251], [2.995, -0.001, 12.185], [4.493, 2.603, 12.234], [5.989, 5.172, 12.237], [6.0, 0.003, 12.236], [7.485, 2.592, 12.255], [8.99, 5.178, 12.237], [5.985, 6.913, 10.51], [2.995, 1.729, 10.51], [4.489, 4.321, 10.517], [8.982, 6.91, 10.511], [5.989, 1.727, 10.512], [7.483, 4.319, 10.511], [11.974, 6.911, 10.517], [8.98, 1.729, 10.512], [10.479, 4.321, 10.517], [4.489, 6.049, 10.51], [1.497, 0.865, 10.51], [2.995, 3.457, 10.51], [7.482, 6.047, 10.51], [4.492, 0.863, 10.51], [5.988, 3.455, 10.517], [10.478, 6.047, 10.509], [7.484, 0.865, 10.517], [8.979, 3.455, 10.517], [0.0, 0.0, 8.888], [1.497, 2.592, 8.888], [2.994, 5.185, 8.888], [2.994, 0.0, 8.888], [4.49, 2.592, 8.888], [5.987, 5.185, 8.888], [5.987, 0.0, 8.888], [7.484, 2.592, 8.888], [8.981, 5.185, 8.888], [5.989, 6.913, 7.261], [2.995, 1.728, 7.261], [4.492, 4.321, 7.261], [8.982, 6.913, 7.261], [5.989, 1.728, 7.261], [7.486, 4.321, 7.261], [11.976, 6.913, 7.261], [8.982, 1.728, 7.261], [10.479, 4.321, 7.261], [4.492, 6.05, 7.26], [1.499, 0.865, 7.26], [2.996, 3.457, 7.26], [7.486, 6.05, 7.26], [4.492, 0.865, 7.26], [5.989, 3.457, 7.26], [10.479, 6.05, 7.26], [7.486, 0.865, 7.26], [8.983, 3.457, 7.26], [4.5, 7.772, 5.5], [1.507, 2.587, 5.5], [3.004, 5.18, 5.5], [7.494, 7.772, 5.5], [4.5, 2.587, 5.5], [5.997, 5.18, 5.5], [10.487, 7.772, 5.5], [7.494, 2.587, 5.5], [8.991, 5.18, 5.5], [17.094, 11.182, 16.297], [13.865, 10.038, 16.304], [19.739, 8.981, 16.321], [16.503, 7.814, 15.887], [17.78, 14.411, 16.287], [23.613, 13.4, 16.305], [20.385, 12.205, 16.315], [19.097, 10.763, 19.453], [15.881, 9.68, 19.401], [12.694, 8.581, 19.445], [18.451, 7.46, 19.395], [19.731, 14.119, 19.397], [16.526, 13.01, 19.438], [22.275, 11.909, 19.44], [21.016, 10.436, 22.379], [17.808, 9.325, 22.379], [14.601, 8.214, 22.379], [11.394, 7.103, 22.379], [21.657, 13.77, 22.379], [18.45, 12.658, 22.379], [15.242, 11.547, 22.379], [17.167, 11.177, 25.239], [13.96, 10.066, 25.239], [19.733, 8.955, 25.239], [16.525, 7.844, 25.239], [17.808, 14.51, 25.239], [23.582, 13.399, 25.239], [20.374, 12.288, 25.239]]}, "work_of_adhesion_is_capped": "The calculated work to part is larger than the metal's own work of cohesion, so the work of adhesion is the latter. The work to part is the interface's, and a margin of under about 0.1 J/m² doesn't settle which would break first.", "run_times": ["search of a film's placings with PET-MAD (109 atoms): 43 s on 16 vCPUs (AMD EPYC).", "r²SCAN+rVV10 relaxation of a slab, 5 runs (28 to 109 atoms): 35 to 159 s each on 16 vCPUs (AMD EPYC)."]}